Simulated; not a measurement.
{"formula": "BaY2O4", "space_group": "Cmcm", "property": "phonon spectrum", "method": {"name": "harmonic phonons by finite displacements in r²SCAN", "program": "The DFT code for the forces and phonopy 4.13 for the interpolation, with our own scripts for the force constants and sums", "known_error": "In our tests of r²SCAN on insulators without moments, the highest optical frequency at Γ, without any longitudinal shift, was typically 1.3% from the measured one (91 crystals) and the entropy at 298 K 1.2% (62), with nine in ten within about 6 and 4%, but one soft polar mode was 30% too low."}, "notes": ["The force constants are from frozen waves at 6 distinct wavevectors, on a superlattice that is at least 6 Å across.", "The LO–TO splitting is from Born charges and ε∞ found by perturbation theory with r²SCAN.", "The optical frequencies at Γ are without the shift of the longitudinal modes.", "On a superlattice under 10 Å across the displacements may be off by 5% or more, since it has few of the long waves on which they rest.", "The sums over the modes are given whether or not the crystal survives to each temperature, and leave out anharmonicity and thermal expansion.", "An instability between the calculated wavevectors could be missed, as could a weak one to a uniform strain.", "The Debye temperature is that of a Debye spectrum with the same mean frequency, and can lie far from the usual one, which rests on the sound waves.", "The dispersion's lines are in the reciprocal axes of the conventional cell, and run from Γ up to the wave that doubles the primitive cell. A point with * is interpolated, which is least sure for the lowest branches, and can make a real mode imaginary. At ζ = 0 the longitudinal modes have their shift for that direction. On a superlattice under 10 Å across, a low mode with * can be off by half or more, as one was in our test of HfVGe.", "Wavevectors q are in the reciprocal axes of the conventional cell. After ≡ comes the shortest equivalent one.", "The remaining notes are on the crystal's structure and ground state.", "The gap in r²SCAN is typically 20 to 30% too narrow, by our tests."], "caution": "The crystal's structure or ground state is in some doubt; see the notes after the results.", "structure": {"cell": {"a": 3.429, "b": 11.31, "c": 11.411}, "sites": [["Ba", "4c", 0, 0.1124, 0.25], ["Y", "8f", 0, 0.3656, 0.0708], ["O", "4a", 0, 0, 0], ["O", "4c", 0, 0.44, 0.25], ["O", "8f", 0, 0.261, 0.6022]], "relaxed_in": "r²SCAN", "starting_structure": "a calculated one from the Alexandria database"}, "values": {"has_imaginary_modes": false, "highest_frequency_cm-1": 600, "optical_frequencies_at_gamma_cm-1": [59, 72, 84, 87, 101, 111, 111, 119, 139, 149, 158, 170, 212, 218, 224, 240, 253, 254, 255, 258, 263, 271, 304, 319, 332, 345, 347, 353, 358, 380, 382, 393, 397, 404, 465, 487, 528, 547, 583], "highest_longitudinal_frequency_at_gamma_cm-1": 600, "frequencies_at_zone_boundary_cm-1": {"q = (0, 0, 1/2)": [36, 36, 51, 51, 82, 82, 82, 82, 111, 111, 124, 124, 151, 151, 205, 205, 217, 217, 248, 248, 252, 252, 261, 261, 289, 289, 341, 341, 346, 346, 372, 372, 381, 381, 400, 400, 475, 475, 523, 523, 592, 592], "q = (1, 0, 1/2) ≡ (0, 1, 1/2)": [64, 64, 71, 71, 72, 72, 90, 90, 110, 110, 115, 115, 178, 178, 195, 195, 208, 208, 233, 233, 250, 250, 258, 258, 297, 297, 328, 328, 339, 339, 384, 384, 385, 385, 410, 410, 484, 484, 517, 517, 576, 576], "q = (1, 0, 0) ≡ (0, 1, 0)": [64, 65, 68, 74, 76, 82, 84, 89, 108, 114, 115, 117, 161, 172, 195, 204, 207, 214, 229, 239, 244, 254, 258, 272, 302, 302, 320, 327, 329, 334, 376, 384, 386, 388, 408, 416, 476, 493, 510, 551, 559, 569], "q = (1/2, 1/2, 1/2)": [80, 80, 89, 89, 129, 129, 139, 139, 158, 158, 181, 181, 203, 203, 224, 224, 236, 236, 266, 266, 281, 281, 310, 310, 325, 325, 340, 340, 342, 342, 350, 350, 368, 368, 389, 389, 414, 414, 497, 497, 539, 539], "q = (1/2, 1/2, 0)": [84, 84, 84, 86, 129, 135, 136, 141, 151, 165, 177, 184, 194, 207, 223, 224, 232, 244, 264, 265, 272, 292, 308, 311, 317, 329, 336, 337, 346, 346, 347, 357, 357, 377, 385, 394, 407, 415, 491, 517, 519, 547]}, "dispersion_cm-1": {"(ζ, 0, 0)": {"ζ = 0": [0, 0, 0, 59, 72, 84, 87, 101, 111, 111, 119, 139, 149, 158, 170, 218, 224, 240, 252, 253, 255, 258, 263, 271, 304, 319, 319, 332, 345, 353, 358, 380, 382, 393, 397, 404, 465, 487, 528, 547, 550, 583], "ζ = 1/2*": [77, 79, 90, 92, 129, 135, 138, 145, 147, 159, 180, 187, 195, 195, 225, 226, 244, 245, 255, 258, 281, 301, 303, 316, 322, 325, 336, 339, 339, 341, 347, 356, 357, 377, 380, 395, 408, 414, 494, 516, 519, 548], "ζ = 1": [64, 65, 68, 74, 76, 82, 84, 89, 108, 114, 115, 117, 161, 172, 195, 204, 207, 214, 229, 239, 244, 254, 258, 272, 302, 302, 320, 327, 329, 334, 376, 384, 386, 388, 408, 416, 476, 493, 510, 551, 559, 569]}, "(0, ζ, 0)": {"ζ = 0": [0, 0, 0, 59, 72, 84, 87, 101, 111, 111, 119, 139, 155, 160, 170, 212, 218, 224, 240, 253, 253, 255, 258, 264, 304, 319, 332, 345, 347, 352, 358, 380, 382, 393, 397, 404, 465, 483, 519, 547, 557, 583], "ζ = 1/2*": [42, 54, 62, 70, 72, 81, 86, 87, 112, 112, 114, 130, 138, 172, 177, 216, 220, 233, 234, 239, 239, 253, 271, 273, 305, 314, 320, 323, 337, 339, 366, 382, 384, 396, 405, 406, 471, 492, 512, 552, 554, 577], "ζ = 1": [64, 65, 68, 74, 76, 82, 84, 89, 108, 114, 115, 117, 161, 172, 195, 204, 207, 214, 229, 239, 244, 254, 258, 272, 302, 302, 320, 327, 329, 334, 376, 384, 386, 388, 408, 416, 476, 493, 510, 551, 559, 569]}, "(0, 0, ζ)": {"ζ = 0": [0, 0, 0, 59, 72, 87, 87, 101, 111, 111, 119, 149, 151, 158, 170, 212, 218, 224, 240, 253, 254, 255, 258, 263, 271, 306, 332, 345, 347, 353, 358, 380, 382, 389, 393, 397, 465, 487, 517, 528, 583, 600], "ζ = 1/4*": [19, 26, 43, 51, 73, 76, 86, 111, 111, 112, 112, 136, 150, 153, 188, 213, 215, 221, 243, 251, 253, 254, 260, 262, 277, 300, 335, 345, 347, 348, 363, 381, 381, 382, 398, 398, 468, 483, 519, 526, 586, 598], "ζ = 1/2": [36, 36, 51, 51, 82, 82, 82, 82, 111, 111, 124, 124, 151, 151, 205, 205, 217, 217, 248, 248, 252, 252, 261, 261, 289, 289, 341, 341, 346, 346, 372, 372, 381, 381, 400, 400, 475, 475, 523, 523, 592, 592]}}, "density_of_states": {"bin_width_cm-1": 40, "percent_of_modes": [0, 5, 11, 10, 7, 8, 9, 10, 13, 9, 5, 2, 5, 4, 2]}, "mean_frequency_cm-1": 274, "mean_frequency_by_element_cm-1": {"Ba": 111, "Y": 189, "O": 357}, "debye_temperature_of_the_mean_frequency_K": 525, "widest_gap_cm-1": 0, "zero_point_energy_meV_per_atom": 50.9, "vibrational_free_energy_meV_per_atom": {"50 K": 51, "100 K": 49, "200 K": 37, "298 K": 16, "600 K": -86, "1000 K": -278}, "vibrational_entropy_J_per_K_mol_atoms": {"50 K": 1.8, "100 K": 6.3, "200 K": 16.0, "298 K": 23.9, "600 K": 39.8, "1000 K": 52.2}, "isochoric_heat_capacity_J_per_K_mol_atoms": {"50 K": 3.8, "100 K": 10.0, "200 K": 17.9, "298 K": 21.2, "600 K": 23.9, "1000 K": 24.5}, "isochoric_specific_heat_at_298_K_J_per_g_K": 0.391, "mean_on_site_force_constant_N_per_m": {"Ba": 123, "Y": 226, "O": 130}, "rms_displacement_along_one_axis_at_298_K_Å": {"Ba": 0.083, "Y": 0.071, "O": 0.084}, "rms_displacement_along_one_axis_at_0_K_Å": {"Ba": 0.036, "Y": 0.035, "O": 0.058}, "rms_displacement_by_axis_at_298_K_Å": {"Ba": {"a": 0.074, "b": 0.09, "c": 0.085}, "Y": {"a": 0.07, "b": 0.074, "c": 0.07}, "O": {"a": 0.081, "b": 0.088, "c": 0.083}}}, "ground_state": {"method": "r²SCAN", "program": "dft", "energy_above_hull_meV_per_atom": 44, "magnetic_order": "none"}, "notes_on_the_results": {"notes": ["The zone's boundary is listed only where a wave doubles the cell. The softest mode there has 53% of its kinetic energy on Y, 33% on Ba and 15% on O, and moves the atoms mostly along a.", "The spectrum has no gap wider than 6 cm⁻¹.", "The remaining notes are on the crystal's structure and ground state.", "The crystal lies 44 meV per atom above another structure of this formula, one from the Materials Project in space group Pnma."]}, "run_times": {"this_property": ["r²SCAN single point, 17 runs (14 atoms, 64 k-points): 18 to 25 s each on 4 vCPUs (AMD EPYC), summing to 5.3 min.", "r²SCAN single point, 46 runs (28 atoms, 32 k-points): 9 to 17 s each on 16 vCPUs (AMD EPYC), summing to 9.8 min.", "r²SCAN DFPT permittivity and Born charges with their ground state (14 atoms, 48 k-points, further k-points of its own for the field's response): 13 s on 16 vCPUs (AMD EPYC).", "phonopy, phonon spectrum and thermal properties from given force constants (14 atoms): 4 s on 4 vCPUs (AMD EPYC).", "phonopy, phonon density of states from given force constants (14 atoms): 3 s on 4 vCPUs (AMD EPYC).", "phonopy, phonon dispersion from given force constants (14 atoms): 2 s on 4 vCPUs (AMD EPYC).", "Together these used 3.0 vCPU-hours."]}}